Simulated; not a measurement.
{"formula": "Ca2NbVO6", "space_group": "P-1", "property": "effective masses", "method": {"name": "r²SCAN+U without spin–orbit coupling or phonons, as the bare bands' conductivity masses, averaged over each edge's carriers at 300 K", "program": "The DFT code and BoltzTraP2 26.3.1"}, "notes": ["A carrier's mass is the harmonic mean over directions.", "The distance to the next band is the least at one k-point, among the states within 0.1 eV of the edge.", "The moments are held in their order, which a real crystal may have lost at 300 K. Another order, even of nearly the same energy, can halve or double a heavy mass.", "Values are capped at 50 mₑ. A heavier mass is only rough, and the interpolation's noise can make it far too light.", "These masses can depend strongly on the U, and with the same U two codes differed by a quarter in one of our tests. Real carriers in such a crystal may hop as small polarons, which are left out.", "The remaining notes are on the crystal's structure and ground state.", "In our tests on oxides, the gap in r²SCAN with a U missed measured ones by 0.5 eV on average, and was about as often too wide as too narrow.", "r²SCAN+U can choose the wrong magnetic order, or give one to a crystal that really has none.", "With a U, an order of the d orbitals can distort a crystal far more than it really does."], "caution": "Some of these results are doubtful; see the notes after them.", "structure": {"cell": {"a": 5.442, "b": 5.448, "c": 5.505, "alpha": 119.5, "beta": 119.34, "gamma": 90.31}, "sites": [["Ca", "2i", 0.2529, 0.733, 0.4871], ["Nb", "1a", 0, 0, 0], ["V", "1e", 0.5, 0.5, 0], ["O", "2i", 0.1954, 0.6938, 0.0004], ["O", "2i", 0.2606, 0.1562, 0.9167], ["O", "2i", 0.2939, 0.2917, 0.4913]], "relaxed_in": "r²SCAN+U (U = 1 eV on V)", "starting_structure": "a calculated one from the Alexandria database"}, "values": {"electron_mass_mₑ": 0.85, "electron_masses_by_direction_mₑ": {"at 13° from [1−10]": 0.55, "at 13° from [110]": 0.59, "normal to the ab plane": "over 50"}, "electron_density_of_states_mass_mₑ": 1.9, "effective_density_of_conduction_states_at_300_K_per_cm3": 6.3e+19, "distance_to_the_next_conduction_band_of_its_spin_eV": 0.63, "hole_mass_mₑ": 6.3, "hole_masses_by_direction_mₑ": {"at 3° from the normal to the ab plane": 4.5, "along [110]": 6.5, "at 3° from [1−10]": 9.8}, "hole_density_of_states_mass_mₑ": 11, "effective_density_of_valence_states_at_300_K_per_cm3": 8.8e+20, "distance_to_the_next_valence_band_of_its_spin_eV": 0.0}, "ground_state": {"method": "r²SCAN+U", "program": "dft", "energy_above_hull_meV_per_atom": 17, "magnetic_order": "antiferromagnetic"}, "notes_on_the_results": {"notes": ["Electrons: 0.55 mₑ at 13° from [1−10], 0.59 at 13° from [110] and 220 normal to the ab plane, with a harmonic mean of 0.85. Their density-of-states mass, with all bands and valleys, is 1.85 mₑ. At the edge's own wavevector, the next band of its spin lies 0.65 eV higher. Among the states within 0.1 eV of the edge, that vertical distance falls to about 0.63 eV.", "The gap of these bands, 0.74 eV, is well under HSE06's, 2.02, but HSE06 can overstate the gaps of such compounds, so either may be the nearer.", "The magnetic cell is twice as large as the crystal's primitive cell. That folds the bands, so the next band can be the same one, brought from another wavevector.", "The remaining notes are on the crystal's structure and ground state.", "The crystal's relaxation began in space group C2/m with 10 atoms in the primitive cell, and didn't keep that symmetry.", "The crystal lies 17 meV per atom above another structure of this formula, one from Alexandria in space group P2_1/c."], "on_the_method": {"known_error": "We have no test on magnets or on bands as narrow as its holes', whose masses depend strongly on the functional and the U, and whose real carriers often hop as small polarons."}}, "run_times": {"this_property": ["r²SCAN+U single point with band energies, 5 runs (20 atoms, 192 k-points, spin-polarised): from 39 s (bands at 110 k-points) to 73 s (bands at 301 k-points) on 16 vCPUs (AMD EPYC), summing to 4.6 min.", "BoltzTraP2, band interpolation and Boltzmann transport (20 atoms, 6 bands, 636 irreducible k-points): 10 s on 4 vCPUs (AMD EPYC).", "Together these used 74 vCPU-minutes."]}}